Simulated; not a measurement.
{"formula": "Sc3Pd4In", "space_group": "P4/mmm", "property": "relaxed structure and formation energy", "method": {"name": "r²SCAN", "program": "dft", "known_error": "On alloys and other crystals with few anions or none in our tests, it missed measured formation enthalpies by 0.05 eV per atom and volumes by 1.5% on average. Its competing phases and elements may have used any of our builds. Put on one zero, their energies agreed within 0.13 meV per atom in nine of ten, but about one magnetic run in fifty ended in another state."}, "notes": ["A learned potential took the relaxation's first steps, and DFT finished it. No distortion of lower symmetry was looked for, except any that an order of spins or orbitals brings, so the crystal may be unstable against one.", "The hull is built from a list of measured and predicted phases of these elements, in the same method. Most of those were relaxed by a learned potential and then loosely by DFT, which in a few left the potential's cell as it was.", "In our tests the cohesive energies of 22 transition metals missed by 0.4 eV per atom on average, and a compound carries its elements' errors in proportion.", "The states at the Fermi level are averaged over about 0.1 eV.", "A label such as Sc1 counts that element's sites, in the structure's order.", "The formation energy is relative to hcp Sc (ferromagnetic in r²SCAN, unlike the real metal; the moments lower that metal by about 40 meV per Sc atom), fcc Pd (ferromagnetic in r²SCAN, unlike the real metal; the moments lower that metal by about 10 meV per Pd atom) and tetragonal In."], "structure": {"cell": {"a": 4.646, "c": 6.556}, "sites": [["Sc", "1a", 0, 0, 0], ["Sc", "1b", 0, 0, 0.5], ["Sc", "1c", 0.5, 0.5, 0], ["Pd", "4i", 0, 0.5, 0.2424], ["In", "1d", 0.5, 0.5, 0.5]], "relaxed_in": "r²SCAN", "before_relaxation": {"source": "a calculated one from the Alexandria database", "space_group": "P4/mmm", "cell": {"a": 4.674, "c": 6.605}, "sites": [["Sc", "1a", 0, 0, 0], ["Sc", "1b", 0, 0, 0.5], ["Sc", "1c", 0.5, 0.5, 0], ["Pd", "4i", 0, 0.5, 0.2411], ["In", "1d", 0.5, 0.5, 0.5]]}}, "values": {"formation_energy_eV_per_atom": -0.878, "energy_above_hull_meV_per_atom": 17, "cohesive_energy_eV_per_atom": 4.74, "band_gap_eV": 0.0, "states_at_fermi_level_per_eV_per_atom": 0.55, "unenhanced_sommerfeld_coefficient_mJ_per_K2_per_mol_of_atoms": 1.29, "density_g_per_cm3": 7.93, "volume_Å3_per_atom": 17.69, "magnetic_order": "none", "dimensions_of_bonding": 3, "is_polar": false, "nearest_neighbours_Å": {"Sc–Pd": 2.81, "Pd–In": 2.87}, "neighbours": {"Sc1": "8 Pd at 2.81 Å and 6 Sc (2 at 3.28 and 4 at 3.29 Å)", "Sc2": "8 Pd at 2.87 Å, 2 Sc at 3.28 Å and 4 In at 3.29 Å", "Sc3": "8 Pd at 2.81 Å, 2 In at 3.28 Å and 4 Sc at 3.29 Å", "Pd": "6 Sc (4 at 2.81 and 2 at 2.87 Å), 2 In at 2.87 Å and 6 Pd (1 at 3.18, 4 at 3.29 and 1 at 3.38 Å)", "In": "8 Pd at 2.87 Å and 6 Sc (2 at 3.28 and 4 at 3.29 Å)"}, "lowest_mixture_of_other_formulas": [{"formula": "ScPd", "space_group": "Pm-3m", "share_of_atoms": 0.5, "formation_energy_eV_per_atom": -0.908, "structure_is_from": "the Materials Project"}, {"formula": "ScPd2In", "space_group": "Fm-3m", "share_of_atoms": 0.5, "formation_energy_eV_per_atom": -0.882, "structure_is_from": "the Materials Project"}], "energy_above_that_mixture_meV_per_atom": 17}, "notes_on_the_results": {"notes": ["Another structure of this formula, one built by analogy with a form of Sc₃Pd₄Cd, in space group R-3m, lies 16 meV per atom below the crystal. That structure has a formation energy of −0.893 eV per atom and 17.6 Å³ per atom, and is listed with 8 atoms in its primitive cell. On its own mesh of k-points, that structure's gap is zero in r²SCAN.", "The relaxed crystal is itself among the listed phases, one from Alexandria.", "No lower state came from starting with parallel or opposed spins."]}, "run_times": {"relaxation_and_ground_state": ["The learned potential PET-MAD, first guess at the structure, which DFT may not use (8 atoms): 9 s on 4 vCPUs (AMD EPYC).", "r²SCAN single point, 9 runs (8 atoms): from 8 s (216 k-points, spin-polarised, light settings) to 26 s (640 k-points) on 4 vCPUs (Intel Xeon), summing to 1.9 min.", "r²SCAN single point, 2 runs (16 atoms, 108 k-points, spin-polarised, light settings): 14 to 16 s each on 16 vCPUs (Intel Xeon).", "r²SCAN relaxation (8 atoms, 256 k-points, 5 steps): 31 s on 4 vCPUs (Intel Xeon).", "r²SCAN relaxation (8 atoms, 640 k-points, 4 steps): 11 s on 16 vCPUs (Intel Xeon).", "r²SCAN single point with band energies (8 atoms, 294 k-points, bands at 157 k-points): 14 s on 4 vCPUs (Intel Xeon).", "Together these used 22 vCPU-minutes."]}}